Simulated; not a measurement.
{"formula": "BaTiO3", "space_group": "C222_1", "property": "point defect", "of": {"defect": "N on O's site", "site": ["O", "8c", 0.2473, 0.0822, 0.0806]}, "method": {"name": "r²SCAN supercell at one k-point, searched from several starting structures in PBEsol, relaxed in VASP, given its energies by single points in our DFT code, corrected for its size, and set against HSE06's band edges", "program": "VASP 6.6.1 for the supercells' structures, with our DFT code for their energies, our DFT code for the band edges and the permittivity, and pydefect 0.10.1 for the correction", "known_error": "Twenty-four acceptors' levels were 0.26 eV from measured ones on average, and mostly too deep; formation energies were 0.5 eV off for Schottky and Frenkel pairs, nearly all in halides, and a like calculation of neutral oxygen vacancies was 0.8 eV off. All those tests but the oxygen vacancies' had VASP's energies for the supercells, and not our DFT code's. The cells weren't relaxed again in our DFT code, which would usually change the energies only slightly. A capture's relaxation and emission peak are more sensitive to that."}, "notes": ["The remaining notes are on the crystal's structure and ground state.", "The crystal lies 6 meV per atom above another structure of this formula, a measured one (COD 9016624) in space group R3m.", "A real form can lie above another if it is made at high pressure or temperature. DFT can also misrank two forms, as r²SCAN puts rutile above anatase, and hcp Co above bcc.", "The gap in r²SCAN is typically 20 to 30% too narrow, by our tests."], "structure": {"cell": {"a": 5.764, "b": 9.914, "c": 13.987}, "sites": [["Ba", "4b", 0, 0.0009, 0.25], ["Ba", "8c", 0.0146, 0.3343, 0.0966], ["Ti", "4a", 0.0271, 0, 0], ["Ti", "8c", 0.0237, 0.3314, 0.8461], ["O", "4b", 0, 0.5208, 0.25], ["O", "8c", 0.0004, 0.1644, 0.9196], ["O", "8c", 0.2244, 0.2557, 0.7532], ["O", "8c", 0.2473, 0.0822, 0.0806], ["O", "8c", 0.2489, 0.0844, 0.4191]], "relaxed_in": "r²SCAN", "starting_structure": "a calculated one from the Materials Project"}, "values": {"host_band_gap_eV": 3.6, "stable_charges": null, "transition_levels": [{"charges": "+3/+2", "above_valence_band_eV": null, "below_conduction_band_eV": null}, {"charges": "+2/-1", "above_valence_band_eV": null, "below_conduction_band_eV": null}], "formation_energy_with_fermi_level_at_valence_band_top_eV": {"+3": null, "+2": null, "+1": null, "0": 2.18, "-1": 3.61}, "formation_energy_with_fermi_level_in_mid_gap_eV": 1.81, "growth_for_these_energies": {"favours_the_defect": "most", "chemical_potentials_from_elements_at_0_K_eV": {"N": -1.03, "O": -4.08}, "in_equilibrium_with": ["N₂ gas at 1000 K and 1 bar", "solid Ba₄Ti₃O₁₀ from the Materials Project", "solid TiN from the Materials Project"]}, "unpaired_electrons": {"+3": null, "+2": null, "-1": 0}, "capture_of_a_carrier": {"charge_before": 0, "captures": "electron", "zero_phonon_line_eV": 2.18, "relaxation_energy_eV": null, "mean_phonon_energy_meV": null, "huang_rhys_factor": null, "classical_barrier_to_nonradiative_capture_eV": null, "emission_peak_if_radiative_eV": null, "emission_width_at_300_K_eV": null}}, "ground_state": {"method": "r²SCAN", "program": "our DFT code", "energy_above_hull_meV_per_atom": 6, "magnetic_order": "none"}, "notes_on_the_results": {"notes": ["Charges from +3 to −1 were calculated, in a supercell of 90 atoms whose images lie 9.9 Å apart. There, at one mean-value k-point, away from Γ, VASP relaxed 21 defect structures with PBEsol, and then, with r²SCAN, the best at each charge that the defect held. A relaxation stops, often at its first step in the second functional, once it is predicted to gain under 4 meV more in the first or 8 meV in the second, and that gain is counted. One that runs out of steps may have up to 50 meV left. The size correction (after Kumagai and Oba) uses a static permittivity taken as 29 to over 200 by axis. In our DFT code's perturbation theory with r²SCAN a polar vibration is too near zero in frequency to fix the permittivity, and that vibration is taken as real and very soft. Of three sites it is on the one that is lowest at a charge of −1, by 0.00 and 0.28 eV in PBEsol. Its other charges were started only there, and on another site its levels may differ. Of the five sites that O has, only three were calculated.", "Aligned by the mean electrostatic potential, HSE06's valence-band top lies 0.72 eV below r²SCAN's, and its conduction-band bottom 0.42 eV above r²SCAN's, whose gap is 2.47 eV with the supercell's settings. Unless it is said below, a deep level stays put while those edges move, so its depth changes by that edge's shift.", "The formation energies and levels are from single points in our DFT code with r²SCAN, at the same k-point, on the structures that VASP relaxed: the perfect cell's and the defect's at charges of +3, +2, +1, 0 and −1. The elements' energies are our DFT code's too, as the chemical potentials are. The structures, the spins, the orbitals that decide which states count and the relaxation that follows a capture are VASP's. So are r²SCAN's own gap and band edges above.", "At a charge of −1, it has 2 Ti at 1.85 to 1.92 Å, where O had 2 Ti at 1.88 to 2.08 Å. At a charge of +2, with one unpaired electron and 80% of the atoms' spin on one N and one O, it has 1 O at 1.36 Å and 2 Ti at 2.08 to 2.23 Å, where O had 2 Ti at 1.88 to 2.08 Å, and one O atom has moved 1.2 Å towards the defect's site. At a charge of +3, with two unpaired electrons and 80% of the atoms' spin on one N and one O, it has 1 O at 1.28 Å, where O had 2 Ti at 1.88 to 2.08 Å (of which 2 Ti are now 2.26 to 2.29 Å away), and lies 0.3 Å off the site, and one O atom has moved 1.3 Å towards the defect's site.", "At a charge of 0 the defect can capture an electron from the conduction-band bottom, which frees 2.18 eV. The energy that the atoms then give to phonons is too sensitive to the small forces that were left on the initial structure, so it isn't given, and nor is what follows from it. Any error in HSE06's gap passes into these energies. This capture is at the level (0/−1), 1.43 eV above the valence-band top and 2.18 eV below the conduction-band bottom. That isn't among the levels above, since the state at a charge of 0 didn't come out stable. In that state, with one unpaired electron and 62% of the atoms' spin on one N, it has 2 Ti at 1.99 to 2.04 Å and 1 Ba at 2.87 Å, where O had 2 Ti at 1.88 to 2.08 Å and 1 Ba at 2.85 Å.", "N₂ and O₂ are taken as no richer than at 1000 K and 1 bar, and all else is at 0 K. With the Fermi level near enough to the valence-band top its energy is below zero, so it would form until it had pushed the Fermi level back.", "No charge more positive than +3 was calculated, though it may reach one, so a level may be missing, and the formation energy too high. Each charge's spin was chosen at a k-point that splits degenerate levels, and in PBEsol unless another came close there, so a higher one may be the true one. Only the nearest neighbours are listed, so longer bonds may be left out. In such a compound of Ti, HSE06's gap may be too wide as well as too narrow, and the levels' depths err with it. The edges' error also passes into the formation energies of charged states, and of those with a shallow or localised carrier.", "With two or more holes, this defect may have a lower structure than the search found, since the atoms around it can then bond or move in more ways than were tried. So the values that this is likeliest to change aren't given, and the others are for the structures that were found."]}, "run_times": {"this_property": ["Our DFT code, r²SCAN single point (30 atoms, 24 k-points): 22 s on 4 vCPUs (AMD EPYC).", "Our DFT code, HSE06 single point (30 atoms, 32 k-points): 3.1 min on 16 vCPUs (AMD EPYC).", "Our DFT code, r²SCAN single point with band energies (30 atoms, 75 k-points, bands at 4 k-points): 14 s on 16 vCPUs (AMD EPYC).", "Our DFT code, r²SCAN DFPT Γ-point phonons, permittivity and Born charges with their ground state (30 atoms, 48 k-points, further k-points of its own for the field's response): 2.5 min on 16 vCPUs (AMD EPYC).", "Our DFT code, r²SCAN DFPT Γ-point phonons with their ground state (30 atoms, 192 k-points): 8.7 min on 16 vCPUs (AMD EPYC).", "pydefect, finite-size charge corrections, 25 runs: 2 to 5 s each on 4 vCPUs, summing to 81 s.", "Our DFT code, r²SCAN single point, 6 runs (90 atoms, 1 k-point): from 30 s (charged cell) to 2.9 min (spin-polarised, charged cell) on 4 vCPUs (Intel Xeon), summing to 8.7 min.", "Its runs, timed or not, include those on the perfect crystal, and any on an element, but not those behind its hull of competing phases."]}}